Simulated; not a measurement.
{"formula": "Zn3MnS4", "space_group": "P-43m", "property": "Bader charges", "method": {"name": "r²SCAN, with Bader's analysis of the density", "program": "our DFT code", "known_error": "In our tests on over 100 crystals, our DFT code's and VASP's mean charges of an element differed by 0.01 e in the median, and by about 0.3 e at most, in perchlorates, where our DFT code's match a calculation with all the electrons."}, "notes": ["A Bader charge is not an oxidation state: in a salt it's usually smaller, and in an alloy it also counts how the atoms share the space.", "Our own script averages the atoms' charges, and gives any maximum of the density on a bond between two like atoms of a non-metal or metalloid to those atoms.", "The remaining notes are on the crystal's structure and ground state.", "r²SCAN can choose the wrong magnetic order, or give one to a crystal that really has none."], "caution": "The crystal's structure or ground state is in some doubt; see the notes after the results.", "structure": {"cell": {"a": 5.44}, "sites": [["Zn", "3c", 0, 0.5, 0.5], ["Mn", "1a", 0, 0, 0], ["S", "4e", 0.2546, 0.2546, 0.2546]], "relaxed_in": "r²SCAN", "starting_structure": "a calculated one from the Alexandria database"}, "values": {"mean_charges_e": {"Zn": 0.97, "Mn": 1.23, "S": -1.03}, "mean_basin_volumes_Å3": {"Zn": 13.2, "Mn": 13.9, "S": 26.9}}, "ground_state": {"method": "r²SCAN", "program": "our DFT code", "energy_above_hull_meV_per_atom": 17, "magnetic_order": "antiferromagnetic"}, "notes_on_the_results": {"notes": ["The remaining notes are on the crystal's structure and ground state.", "Another structure of this formula, one from the Materials Project in space group P3m1, lies 6 meV per atom below the crystal.", "Without a U, the gap in r²SCAN of a compound with moments on an open d shell can be several times too narrow."]}, "run_times": {"this_property": ["Our DFT code, r²SCAN single point with Bader charges (16 atoms, 128 k-points, spin-polarised): 52 s on 4 vCPUs (AMD EPYC)."]}}